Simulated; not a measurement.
{"formula": "SrHgO2", "space_group": "R-3m", "property": "lattice thermal conductivity", "of": {"temperature_K": 600}, "method": {"name": "the phonons' Boltzmann equation with three-phonon, four-phonon and isotope scattering, and wave-like tunnelling between branches, on forces from r²SCAN", "program": "The DFT code, phono3py 4.13 and FourPhonon 1.3, with our own scripts for the force constants", "known_error": "In our test of r²SCAN near 300 K on 7 crystals with such strongly damped phonons, it was typically a factor of 1.4 from the measured value, and mostly too low."}, "notes": ["The conductivity is a mean over directions, for the perfect lattice as it is at 0 K, whether or not that survives to this temperature.", "The force constants were fitted to the forces in 108 randomly displaced supercells, with Born charges found by perturbation theory with r²SCAN.", "The strongest bonds set the cubic forces' share, which says little of a loosely held atom.", "The carriers' medians are weighted by the heat that each mode carries, and that of the free path needn't be the product of the other two. These medians follow whichever modes still carry the heat, so more scattering can raise them.", "Branches are counted from the lowest at each wavevector.", "The phonons' mesh has 3,249 wavevectors, and a listed mode's share of the heat is that of all its equivalent wavevectors together. The modes nearest Γ also stand for the longer waves that the mesh misses, so their shares, and those of the lowest frequencies, depend on the mesh. The four-phonon rates are sampled at random, so the lifetime and share of a mode that is scattered mostly that way can be far off.", "Tunnelling between branches is in the conductivity, and is left out of the shares of the heat and of the medians.", "Wavevectors q are in the reciprocal axes of the conventional cell.", "The values leave out spin–orbit coupling.", "The remaining notes are on the crystal's structure and ground state.", "A measured crystal that otherwise matches it is reported with a distortion to a lower symmetry, which the calculated one lacks.", "The gap in r²SCAN is typically 20 to 30% too narrow, by our tests."], "caution": "Some of these results are doubtful; see the notes after them.", "structure": {"cell": {"a": 3.833, "c": 19.06}, "sites": [["Sr", "3a", 0, 0, 0], ["Hg", "3b", 0, 0, 0.5], ["O", "6c", 0, 0, 0.3969]], "relaxed_in": "r²SCAN", "starting_structure": "a calculated one from the Materials Project"}, "values": {"conductivity_W_per_m_K": 5.7, "conductivity_by_axis_W_per_m_K": {"a": 4.6, "b": 4.6, "c": 7.9}, "isotopically_pure_conductivity_W_per_m_K": 5.7, "conductivity_in_100_nm_grains_W_per_m_K": 3.8, "conductivity_by_axis_within_one_100_nm_grain_W_per_m_K": {"a": 3.0, "b": 3.0, "c": 5.2}, "frequency_below_which_heat_is_carried_in_100_nm_grains_cm-1": {"50%": 49, "90%": 140}, "percent_of_heat_by_the_lowest_three_branches_in_100_nm_grains": 73, "lattice_thermal_diffusivity_mm2_per_s": 2.9, "isochoric_heat_capacity_MJ_per_m3_K": 1.96, "heat_carriers": {"median_free_path_nm": 36, "median_speed_km_per_s": 2.2, "median_lifetime_ps": 17, "percent_of_heat_capacity_that_carries_half_the_heat": 1.7}, "frequency_below_which_heat_is_carried_cm-1": {"50%": 38, "90%": 121}, "percent_of_heat_by_frequency_cm-1": {"0 to 20": 18, "20 to 40": 36, "40 to 60": 17, "60 to 80": 11, "80 to 100": 4, "100 to 120": 4, "120 to 140": 4, "140 to 160": 2, "over 160": 5}, "percent_of_heat_by_branch": {"1": 28, "2": 29, "3": 25, "4": 6, "5": 7, "6": 2, "7 to 12": 3}, "modes_that_carry_the_most_heat": [{"branch": 3, "at": "q = (1/19, 0, 0)", "equivalent_wavevectors": 6, "frequency_cm-1": 18, "speed_km_per_s": 3.2, "lifetime_ps": 100, "percent_of_heat": 3.2}, {"branch": 3, "at": "q = (1/19, 0, 1/3)", "equivalent_wavevectors": 6, "frequency_cm-1": 33, "speed_km_per_s": 5.0, "lifetime_ps": 34, "percent_of_heat": 2.5}, {"branch": 3, "at": "q = (0, 1/19, 1/3)", "equivalent_wavevectors": 6, "frequency_cm-1": 33, "speed_km_per_s": 4.9, "lifetime_ps": 35, "percent_of_heat": 2.5}, {"branch": 2, "at": "q = (1/19, 0, 0)", "equivalent_wavevectors": 6, "frequency_cm-1": 10, "speed_km_per_s": 1.8, "lifetime_ps": 220, "percent_of_heat": 2.2}, {"branch": 2, "at": "q = (1/19, 1/19, 1/3)", "equivalent_wavevectors": 12, "frequency_cm-1": 24, "speed_km_per_s": 2.3, "lifetime_ps": 85, "percent_of_heat": 2.0}, {"branch": 2, "at": "q = (0, 1/19, 1/3)", "equivalent_wavevectors": 6, "frequency_cm-1": 18, "speed_km_per_s": 2.5, "lifetime_ps": 110, "percent_of_heat": 1.8}, {"branch": 2, "at": "q = (1/19, 0, 1/3)", "equivalent_wavevectors": 6, "frequency_cm-1": 16, "speed_km_per_s": 2.5, "lifetime_ps": 100, "percent_of_heat": 1.8}, {"branch": 3, "at": "q = (0, 0, 1/3)", "equivalent_wavevectors": 2, "frequency_cm-1": 31, "speed_km_per_s": 5.3, "lifetime_ps": 47, "percent_of_heat": 1.7}], "heat_capacity_weighted_anharmonic_linewidth_percent_of_frequency": 5.2, "cubic_forces_at_classical_thermal_displacements_percent_of_harmonic": 28, "four_phonon_percent_of_heat_carrying_phonons_scattering": 15, "tunnelling_percent_of_conductivity": 3}, "ground_state": {"method": "r²SCAN", "program": "dft", "energy_above_hull_meV_per_atom": 0, "magnetic_order": "none"}, "notes_on_the_results": {"notes": ["The conductivity would be 19% higher without four-phonon scattering, and 3% lower in the relaxation-time approximation.", "Our own correction for the longest sound waves, which phono3py's mesh samples poorly, gives 8% of the conductivity.", "The grains' walls are taken to scatter every phonon. The conductivity in grains includes 0.17 W/(m K) of tunnelling, which was calculated again with the walls' scattering added to the modes' widths. The values by axis within one grain include tunnelling.", "Tunnelling isn't calculated again for the mean values without four-phonon scattering and with one isotope of each element, but is held at 0.17 W/(m K).", "By the fitted force constants, the lowest optical mode at Γ is 94 cm⁻¹, moving the atoms mostly perpendicular to c, with 60% of its kinetic energy on Sr and 36% on Hg; and the lowest mode of the waves that double the cell, at q = (0, 0, 3/2), is 25 cm⁻¹, moving the atoms mostly perpendicular to c, with 72% of its kinetic energy on Sr and 28% on O. Under 40 cm⁻¹ the fit can be off by tens of cm⁻¹, and can hide a weak instability. A mode can be low because its atoms are heavy, so these shares needn't show which atom is held most loosely.", "At 600 K its phonons are strongly damped. Heat then also shifts their frequencies, which is left out, and can change the value by a third or more.", "A separate calculation of its harmonic spectrum, by frozen waves, found no imaginary mode at its own wavevectors."]}, "run_times": {"this_property": ["Drawing of randomly displaced supercells: 1 s on 4 vCPUs (Intel Xeon).", "r²SCAN single point, 110 runs: from 6 s (16 atoms, 2×2×2 k-mesh) to 33 s (32 atoms, 12 k-points) on 4 vCPUs (AMD EPYC), summing to 25 min.", "r²SCAN single point, 2 runs (32 atoms, 18 k-points): 13 to 19 s each on 16 vCPUs (AMD EPYC).", "r²SCAN DFPT permittivity and Born charges with their ground state (4 atoms, 108 k-points, further k-points of its own for the field's response): 10 s on 4 vCPUs (AMD EPYC).", "phono3py and FourPhonon, phonon Boltzmann transport with three-phonon scattering and randomly sampled four-phonon processes, after a fit of force constants to given forces (4 atoms, 3,249 three-phonon q-points): 2.1 min on 16 vCPUs (Intel Xeon).", "Together these used 2.4 vCPU-hours."]}}